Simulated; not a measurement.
{"formula": "InSn2Br5", "space_group": "I4/mcm", "property": "Mössbauer parameters", "of": {"nucleus": "119Sn"}, "method": {"name": "r²SCAN+rVV10", "program": "dft", "known_error": "In our tests its isomer shifts missed 27 measured ones by 0.12 mm/s on average, and its splittings were typically a quarter off, and too large for tin(II)."}, "notes": ["The parameters are for atoms at rest. Velocities are for the γ ray of 23.87 keV. The splitting has the sign of eQVzz, for the excited level's tabulated quadrupole moment Q of −132 mb (Stone, IAEA, INDC(NDS)-0833, 2021).", "The isomer shift is against CaSnO₃ or SnO₂, from the density at the nucleus by a straight line that is fitted to the measured shifts of 27 sites. How well it ranks similar crystals hasn't been tested.", "Spin–orbit coupling is left out, which can move the gradients at and beside In and Sn. In our tests it moved some heavy elements' by next to nothing, and Bi's in Bi₂Se₃ by over half.", "The remaining notes are on the crystal's structure and ground state.", "The gap of a halide in r²SCAN+rVV10 is typically 25 to 35% too narrow, by our tests."], "structure": {"cell": {"a": 8.277, "c": 14.22}, "sites": [["In", "4a", 0, 0, 0.25], ["Sn", "8h", 0.1742, 0.6742, 0], ["Br", "4c", 0, 0, 0], ["Br", "16l", 0.1605, 0.6605, 0.3602]], "relaxed_in": "r²SCAN+rVV10", "starting_structure": "a calculated one from the Materials Project"}, "values": {"sites": {"Sn": {"isomer_shift_mm_per_s": 3.97, "quadrupole_splitting_mm_per_s": -0.99, "Vzz_1e21_V_per_m2": 11.1, "asymmetry": 0.71, "Vzz_axis": "at right angles to c"}}}, "ground_state": {"method": "r²SCAN+rVV10", "program": "dft", "energy_above_hull_meV_per_atom": 0, "magnetic_order": "none"}, "notes_on_the_results": {"notes": ["By Löwdin's projections, Sn's valence shell holds 1.93 s and 1.48 p electrons, of which the p orbital along the axis of Vzz holds 0.44 electrons, and the two across it 0.52 each on average. These counts move charge from anions to cations, so they compare only between sites with like neighbours, and to about 0.03 electron. In our tests an imbalance of under 0.2 electron followed the gradient poorly. In a few test crystals an s electron was worth about +3.6 mm/s of shift, and a p electron −0.4."]}, "run_times": {"this_property": ["r²SCAN+rVV10 single point with electric field gradients (16 atoms, 75 k-points): 29 s on 4 vCPUs (AMD EPYC).", "r²SCAN+rVV10 single point (16 atoms, 75 k-points): 36 s on 4 vCPUs (AMD EPYC).", "Together these used 4.3 vCPU-minutes."]}}